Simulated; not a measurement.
{"formula": "CoRu7", "space_group": "P-6m2", "property": "electron–phonon coupling and superconductivity", "method": {"name": "An attempt at harmonic phonons and their coupling to the electrons by linear response in r²SCAN, without spin–orbit coupling, and then at the isotropic Eliashberg equations, with an assumed μ* of 0.13, the conventional value (arXiv:cond-mat/9604124), which we take at the phonons' root mean square energy", "program": "dft", "known_error": "In our tests on 39 superconductors it gave 0.3 to 5.5 times the measured transition temperature, and typically 1.3 times, on 20 its λ was typically 1.5 times the value inferred from experiment, and a few metals that hardly superconduct, or don't, got transitions of up to 12 K."}, "notes": ["The remaining notes are on the crystal's structure and ground state.", "r²SCAN puts the magnetic metals Cr, Fe and Co too low in energy beside many of their compounds, so one that has been made can seem unstable, most of all where that element is among its competing phases.", "r²SCAN can give a metal moments that are too large, or that the real one lacks, and can choose the wrong order."], "caution": "Some of these results are doubtful; see the notes after them.", "structure": {"cell": {"a": 5.368, "c": 4.224}, "sites": [["Co", "1a", 0, 0, 0], ["Ru", "1d", "1/3", "2/3", 0.5], ["Ru", "3j", 0.5001, 0.4999, 0], ["Ru", "3k", 0.838, 0.162, 0.5]], "relaxed_in": "r²SCAN", "starting_structure": "an ordered model of a disordered alloy, made by putting other elements into a structure from the Materials Project or the Crystallography Open Database and relaxing it with the learned potential PET-OMat"}, "values": {"electron_phonon_coupling_lambda": null, "superconducting_temperature_K": null}, "ground_state": {"method": "r²SCAN", "program": "dft", "energy_above_hull_meV_per_atom": 77, "magnetic_order": "antiferromagnetic"}, "notes_on_the_results": {"notes": ["No value is given. The ground state has moments, which a run in PBEsol didn't keep, and this calculation is of the crystal without them.", "The run's numbers follow all the same. They may be far off.", "The DFT code relaxed the crystal again in r²SCAN, where its volume is 0.5% smaller. Linear response gave its harmonic phonons and their coupling to the electrons, on a mesh that stands for a supercell 13 Å wide. The electrons' smearing of 0.4 eV, with which the phonons were calculated, can hide a weak charge-density wave.", "Coupling: λ = 0.51, with 0.91 states per eV per atom at r²SCAN's Fermi level. The phonons that couple have a logarithmic mean of 23.2 meV and a root mean square of 24.4 meV, so λ⟨ω²⟩ = 305 meV². That product goes inversely as the mass of the atoms that move, so it weighs light atoms most, and compares the strength of scattering only between crystals of like masses. The highest phonon is 34.3 meV.", "Phonons under 24.0 meV give half of λ. By wavevector, the 44% of the zone that couples most strongly gives half. The three lowest of the 24 branches give 13%. By the atoms that move, Co gives 0.06 and Ru gives 0.45.", "Transition: the isotropic Eliashberg equations give 2.1 K with an assumed repulsion of μ* = 0.13 at the phonons' root mean square energy, 3.5 K with 0.10 and 1.1 K with 0.16. McMillan's formula gives 2.3 K, and Allen and Dynes's 2.3 K.", "The anisotropic equations, which let the gap vary over the Fermi surface as it can in a clean crystal, and follow the density of states away from the Fermi level, give 2.2 K. At a quarter of that temperature, the middle 90% of the states at the Fermi level have gaps of 0.26 to 0.39 meV, a spread of 38% of their mean.", "The coupling makes the electrons 1 + λ = 1.51 times as heavy, and with that their heat capacity over the temperature is γ = 26.05 mJ/(mol K²) per formula unit. The bands alone give a plasma energy of E = 6.6 eV and a Fermi speed of v = 0.49 × 10⁶ m/s, in the mean over directions. Without defects, the London penetration depth is then ħc√(1 + λ)/E = 37 nm. Mitrović's fit gives a superconducting gap of Δ = 0.318 meV for the isotropic transition, and so a coherence length of ħv/(πΔ(1 + λ)) = 213 nm.", "With an eighth of the points on the mesh for the Fermi surface, λ comes out 1% lower, and the transition 0.1 K lower. The full mesh's density of states is within 3% of the converged one. The phonons' own mesh wasn't refined. The phonons were calculated directly at none of the wavevectors that would double the primitive cell, so an instability there could be missed.", "The remaining notes are on the crystal's structure and ground state.", "A non-collinear magnetic order, of which none was calculated, is likely to be lower."]}, "run_times": {"this_property": ["r²SCAN single point, 2 runs (8 atoms): 8 s (150 k-points) and 22 s (972 k-points) on 4 vCPUs (AMD EPYC).", "r²SCAN relaxation (8 atoms, 441 k-points, 5 steps): 18 s on 4 vCPUs (AMD EPYC).", "r²SCAN DFPT electron–phonon coupling with its ground state, Boltzmann resistivity and Eliashberg equations (8 atoms, 9×9×9 k-mesh, 3×3×3 q-mesh, 20×20×20 fine k- and q-mesh): 3.0 h on 60 vCPUs (Intel Xeon).", "Together these used 180 vCPU-hours."]}}